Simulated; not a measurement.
{"formula": "Ag7Zn2Al3", "space_group": "P2/m", "property": "plasma frequency and Fermi velocity", "method": {"name": "r²SCAN", "program": "The DFT code and BoltzTraP2 26.3.1", "known_error": "In our tests on 28 metals, its plasma frequencies missed the measured ones by 13% in the median and were mostly too high, most of all in the magnets Fe and FeSn, at 1.7 and 2.6 times the measured."}, "notes": ["BoltzTraP2 interpolated the bands from 2113 irreducible k-points. The sums over the Fermi surface are at 300 K, without spin–orbit coupling. The plasma frequency is Drude's, unscreened. All electrons are taken to have one mean free path λ, which isn't calculated. Correlations that make electrons heavier are left out."], "values": {"plasma_frequency_eV": 6.24, "rms_fermi_velocity_1e5_m_per_s": 9.48, "resistivity_times_mean_free_path_1e-16_ohm_m2": 13.1, "lowest_plasma_frequency_eV": 6.04, "highest_plasma_frequency_eV": 6.42, "resistivity_times_mean_free_path_along_best_axis_1e-16_ohm_m2": 11.4, "resistivity_times_mean_free_path_along_worst_axis_1e-16_ohm_m2": 14.8}, "structure": {"cell": {"a": 5.221, "b": 2.839, "c": 13.503, "beta": 96.02}, "sites": [["Ag", "1a", 0, 0, 0], ["Ag", "2m", 0.2905, 0, 0.835], ["Ag", "2n", 0.2264, 0.5, 0.1791], ["Ag", "2n", 0.2492, 0.5, 0.4915], ["Zn", "2n", 0.078, 0.5, 0.6736], ["Al", "1e", 0.5, 0.5, 0], ["Al", "2m", 0.4569, 0, 0.3416]], "relaxed_in": "r²SCAN", "starting_structure": "a calculated one from the Alexandria database"}, "ground_state": {"method": "r²SCAN", "program": "dft", "energy_above_hull_meV_per_atom": 75, "magnetic_order": "none"}, "notes_on_the_results": {"notes": ["The plasma frequency is 6.42 eV along b, 6.25 at 3° from c and 6.04 at 3° from the normal to the bc plane, with a root mean square of 6.24. On their own k-mesh, these sums have 0.27 states per eV and atom at the Fermi level.", "The resistivity times λ is 11.4 × 10⁻¹⁶ Ω m² along b, 13.5 at 3° from the normal to the bc plane and 14.8 at 3° from c, with a harmonic mean of 13.1."]}, "run_times": {"this_property": ["r²SCAN single point with band energies, 9 runs (12 atoms, 240 k-points): from 11 s (bands at 112 k-points) to 25 s (bands at 705 k-points) on 16 vCPUs (AMD EPYC), summing to 3.0 min.", "BoltzTraP2, band interpolation and Boltzmann transport, 4 runs (12 atoms, 7 bands): from 12 s (112 irreducible k-points) to 32 s (2,113 irreducible k-points) on 4 vCPUs (AMD EPYC), summing to 73 s.", "Together these used 53 vCPU-minutes."]}}